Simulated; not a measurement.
{"formula": "Rb3BAs2", "space_group": "C2/c", "property": "orbital make-up of the electronic states", "method": {"name": "r²SCAN+rVV10, with Löwdin's projections of the states", "program": "our DFT code", "known_error": "In our tests on 61 crystals, our DFT code and VASP agreed within 0.05 eV on a centre and 1 point on a share nine times in ten, but another choice of orbitals often changes a share by 10 to 60% of itself, and typically moves a centre by 0.1 eV, or by 0.3 for an early metal's d and 0.7 for a metal's p."}, "notes": ["Our DFT code projects the states on free atoms' orbitals, made orthogonal by Löwdin's method, and our own script averages over energy, so counts and shares are approximate.", "A shell's centre is the mean energy of the middle 80% of its filled states, over all its element's atoms, and its marks are the means around their 10% and 90% points. Its count includes its share of the bonds, so a formally empty shell has one too.", "Energies are from the valence-band top, and states are counted down to −17 eV. A shell may have gaps between its marks, so its centre is a mean and needn't be a level. Weight in a distant band can pull a mark far out, and the centre too.", "The shares of the highest filled and the lowest empty state are means over any states that are degenerate with them. Those within 0.3 eV can differ, since a flatter band nearby can outweigh that state.", "These states are calculated without spin–orbit coupling, which would split Rb 4p.", "The remaining notes are on the crystal's structure and ground state.", "The gap in r²SCAN+rVV10 is typically 20 to 30% too narrow, by our tests."], "caution": "Some of these results are doubtful; see the notes after them.", "structure": {"cell": {"a": 9.693, "b": 9.356, "c": 9.621, "beta": 111.25}, "sites": [["Rb", "4e", 0, 0.1502, 0.25], ["Rb", "8f", 0.2058, 0.447, 0.9833], ["B", "4e", 0, 0.7833, 0.25], ["As", "8f", 0.126, 0.2201, 0.6421]], "relaxed_in": "r²SCAN+rVV10", "starting_structure": "a calculated one from the Materials Project"}, "values": {"filled_shells": {"Rb 4p": {"electrons_per_atom": 6.0, "centre_eV": -11.7, "lower_mark_eV": -12.1, "upper_mark_eV": -11.4}, "B 2p": {"electrons_per_atom": 2.5, "centre_eV": null, "lower_mark_eV": null, "upper_mark_eV": -1.7}, "As 4s": {"electrons_per_atom": 1.6, "centre_eV": -9.47, "lower_mark_eV": -11.3, "upper_mark_eV": -3.9}, "As 4p": {"electrons_per_atom": 4.1, "centre_eV": -1.44, "lower_mark_eV": -4.0, "upper_mark_eV": -0.2}}, "shares_within_0.3_eV_of_the_valence_band_top_percent": {"As 4p": 93, "B 2p": 1, "the rest": 6}, "shares_within_0.3_eV_of_the_conduction_band_bottom_percent": {"B 2p": 24, "As 4p": 8, "As 4s": 6, "the rest": 62}, "shares_of_the_highest_filled_state_percent": {"As 4p": 97, "the rest": 3}, "shares_of_the_lowest_empty_state_percent": {"As 4s": 20, "As 4p": 1, "the rest": 80}}, "ground_state": {"method": "r²SCAN+rVV10", "program": "our DFT code", "energy_above_hull_meV_per_atom": 0, "magnetic_order": "none"}, "notes_on_the_results": {"notes": ["Part of B 2p lies far down, among the s bands, which pull its lower mark down to −10.0 eV, and can pull its centre too, which comes out at −3.49 eV, so neither is given as a value.", "The highest energy at which Rb 4p holds most of the states is −11.37 eV, and the next band begins 0.40 eV above that.", "The rest of the states lies in shells that aren't named, such as most elements' outer s, or in no orbital, as between the atoms. At the conduction-band bottom it is so large that the named shells are a poor description. Most metals' empty p shells aren't projected on, so their neighbours' counts and shares take in part of that weight."]}, "run_times": {"this_property": ["Our DFT code, r²SCAN+rVV10 single point with density of states (12 atoms, 48 k-points, 567-point k-mesh for the density of states): 32 s on 16 vCPUs (AMD EPYC)."]}}